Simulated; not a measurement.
{"step": "Ta(NH3)(Cp)* → Ta(NH3)* + (Cp)*", "abbreviations": {"Cp": "cyclopentadienyl, C5H5"}, "face": "ε-TaN(10-11)", "about": "Part of a network of reactions for the thermal atomic layer deposition of TaN on itself. The slab was cut from the crystal at rev-vdW-DF2's lattice (a = 5.210, c = 2.913 Å), and is 9.2 Å thick, with its lowest 58% of atoms held and N outermost. In rev-vdW-DF2 it had the lowest surface energy of 12 endings with the film's own formula, of 4 low-index faces that aren't polar, each in its smallest cell. In rev-vdW-DF2's tests of this slab with Cl, CO and an adatom, a finer k-mesh than the energies' moved an energy of adsorption by up to 0.02 eV (0.7%), a wider cell (where the site was the same) by 0.006 eV (0.3%), and more held layers by 0.03 eV (1.1%), where the percentages are of those energies' mean size. Vibrations are taken on a rigid slab, so by the reduced mass the stretch of a bond to one of its N, other than H's, can be a quarter or more too low. The film is taken to be this form of the crystal, though it may grow in another, or be amorphous.", "method": "Plane-wave PAW DFT in our DFT code. rev-vdW-DF2 made the structures and vibrations, from starts that learned potentials proposed, and r²SCAN+rVV10, optB88-vdW and RPBE are single points on those structures. optB88-vdW is close kin to rev-vdW-DF2, so their agreement shows little, and RPBE has no dispersion, so it binds large fragments too weakly. A star marks what is adsorbed. Each fragment is alone in its cell on a clean face, where a film that grows is crowded and rough. Energies are electronic, with no zero-point energy unless they say so. The slab is Ta48N48, with its lowest 56 atoms held, in a cell of 1.12 nm² by 27.5 Å, with a dipole correction. Its k-mesh is 2×2 shifted for structures and 3×3 shifted for energies, which are extrapolated from a Gaussian smearing of 0.2 eV. Each energy had a search for lower electronic states. rev-vdW-DF2's also tested for a magnet, and the other methods have spin only where it found one. Wavenumbers are with the slab held still, so by the reduced mass the stretch of a bond to one of its atoms is too low, by up to about half where that atom is much the lighter. Reactants and products are each at their lowest found, and apart, from runs that aren't among those timed here. Atoms count as bonded within 1.22 times the sum of their covalent radii plus 0.1 Å, and hollows of different stacking aren't told apart.", "search": "The learned potential PET-MAD began 32 scans, and refined the lowest, which it also tried at 24 other places. Another learned potential climbed from 32 copies of the lowest tops. A second search began from a low pose of Ta(NH3)(Cp)* that DFT had relaxed. DFT tried 1 of the lowest paths, and a lower one may exist. Moves between sites and conformers are taken to be faster than the step. One calculator jumped between all these structures, which is the likely cause of any warning on its trajectory's energy.", "known_errors": ["Against 15 barriers of small molecules on Ru, Rh, Ir and NiAl, derived from measurements (three are those of functionals that match molecular beams, one of them RPBE), the mean absolute error was 0.41 eV (46% of the mean size) in rev-vdW-DF2, 0.50 (55%) in r²SCAN+rVV10, 0.35 (39%) in optB88-vdW and 0.16 (18%) in RPBE. On average rev-vdW-DF2 put the 7 from the gas 0.56 eV (77%) too low, the 5 splittings on the surface 0.29 eV (31%) too low and the 3 recombinations 0.28 eV (22%) too high. In rev-vdW-DF2, 29 differences between them of over 0.2 eV (0.87 on average) were 58% off, and 86% had the right sign. So rev-vdW-DF2 missed our pass mark (0.2 eV and 25%, with differences under 50% off and 85% right in sign). RPBE met it. Trends between faces are barely tested. No measured case had a halogen, a precursor or a large ligand, or was on Mo or a silicide.", "In all 26 whole reactions that were checked against tabulated enthalpies (of metal halides, carbonyls and RuO₄), all four methods put the way from the gaseous precursor to the film too far uphill, by a mean 1.6 to 1.9 eV a molecule (47% to 57% of the mean size). Their spread doesn't show this error, and how it's shared among the steps is unknown.", "A random 162 steps were searched again on PET-MAD alone, about three times as hard and from another seed. In rev-vdW-DF2 its top was over 0.1 eV lower (about 14% of a typical barrier) in 24, and that much higher in 11. Only 10 of the lower ones were converged saddles that lead to the products, and those were at most 0.5 eV lower.", "As a test of the program alone, VASP made r²SCAN+rVV10 single points on the same structures for 1099 steps of smaller fragments without spin. Its barriers differed from our DFT code's by a mean 0.004 eV (0.6% of their mean size), and by at most 0.03."], "outcome": "The top is a saddle that was converged on DFT's forces, with a negative curvature along its mode. DFT relaxations from its two sides gave the structures before and after it. Those could stop at 0.05 eV/Å, so either may be a shelf and no true minimum. It's the highest point of a path of several stages, not all of which DFT followed.", "top_above_the_reactants_eV": {"rev-vdW-DF2": 1.44, "r²SCAN+rVV10": 1.64, "optB88-vdW": 1.22, "RPBE": 0.9, "range": "0.74 eV, 57% of their mean size (0.42 eV without RPBE)"}, "reaction_energy_eV": {"rev-vdW-DF2": 0.75, "r²SCAN+rVV10": 0.82, "optB88-vdW": 0.66, "RPBE": 0.63, "range": "0.19 eV, 27% of their mean size (0.16 eV without RPBE)", "signs": "agree"}, "rates": {"about": "By transition-state theory, at kT/h over the highest in free energy of the top and the two sides, with no tunnelling, diffusion or count of equivalent paths. Where two fragments meet, a constant is per site, and is to be multiplied by both coverages. The adsorbate's atoms vibrate harmonically on a rigid slab, with imaginary modes and those under 50 cm⁻¹ raised to that, which understates the entropy of what is loosely bound.", "°C": [200, 300, 400], "forward": {"rev-vdW-DF2_zero_point_change_to_the_top_eV": 0.02, "rev-vdW-DF2_prefactor_over_the_top_at_300_°C_per_s": "8.9e+14", "log10_rate_constant_per_s": {"rev-vdW-DF2": [-0.7, 2.1, 4.1], "r²SCAN+rVV10": [-2.8, 0.4, 2.6], "optB88-vdW": [1.6, 4.0, 5.7], "RPBE": [5.1, 6.9, 8.2], "range": [7.9, 6.5, 5.6], "range_without_RPBE": [4.4, 3.6, 3.1]}}, "backward": {"rev-vdW-DF2_zero_point_change_to_the_top_eV": 0.02, "rev-vdW-DF2_prefactor_over_the_top_at_300_°C_per_s": "3.0e+13", "log10_rate_constant_per_s": {"rev-vdW-DF2": [5.9, 7.2, 8.2], "r²SCAN+rVV10": [4.5, 6.1, 7.2], "optB88-vdW": [7.2, 8.3, 9.1], "RPBE": [10.3, 10.9, 11.3], "range": [5.8, 4.8, 4.1], "range_without_RPBE": [2.7, 2.2, 1.9]}}}, "in_rev-vdW-DF2": {"apart": {"Ta(NH3)(Cp)*": "Ta to 2 N and 4 Ta; C to 3 Ta; C to 2 Ta; C to 1 Ta (×2)", "Ta(NH3)*": "Ta to 2 N and 4 Ta", "(Cp)*": "C to 1 Ta (×2); C to 2 Ta; C to 3 Ta"}, "along_the_path": {"before": {"eV_against_the_top_on_the_structures_mesh": -0.17, "parting_Ta1–C2_Å": 2.52, "bonded": "Ta to 2 N and 4 Ta; C to 1 Ta"}, "top": {"eV_against_the_top_on_the_structures_mesh": 0.0, "parting_Ta1–C2_Å": 3.3, "bonded": "Ta to 2 N and 4 Ta; C to 1 Ta (×2)"}, "after": {"eV_against_the_top_on_the_structures_mesh": -0.28, "parting_Ta1–C2_Å": 4.14, "bonded": "Ta to 2 N and 4 Ta; C to 1 Ta (×5)"}}, "at_the_top": {"bonds_to_the_slab_Å": {"Ta1–N(s)": [2.03, 2.04], "Ta1–Ta(s)": [2.77, 2.87, 3.19, 3.21], "C6–Ta(s)": [2.61], "C8–Ta(s)": [2.35]}, "own_bonds_Å": {"C2–C4": 1.4, "C4–C6": 1.43, "C6–C8": 1.44, "C2–C10": 1.42, "C8–C10": 1.43, "Ta1–N12": 2.27}, "bader_charge_e": 0.51, "bader_charges_e": {"Ta1": 1.05, "C2": -0.09, "C4": -0.04, "C6": -0.21, "C8": -0.28, "C10": -0.1, "N12": -1.14}, "work_function_eV": {"clean": 4.28, "with_it": 3.18}, "d_band_centre_of_the_bonded_atoms_when_clean_eV": 0.92, "largest_move_of_a_slab_atom_Å": 0.16, "wavenumbers_cm-1": "25i 44 47 77 92 109 128 136 151 178 181 285 364 522 571 580 588 687 733 762 793 812 820 851 979 988 1030 1047 1096 1180 1233 1320 1327 1391 1424 1541 1578 3060 3076 3095 3114 3130 3250 3350 3395", "structure_Å": "Ta1 0.00 0.00 0.94; C2 -1.83 -2.00 2.83; H3 -1.27 -1.27 3.42; C4 -1.38 -3.26 2.44; H5 -0.39 -3.68 2.62; C6 -2.43 -3.92 1.72; H7 -2.46 -4.99 1.51; C8 -3.57 -3.04 1.72; H9 -4.61 -3.33 1.55; C10 -3.16 -1.82 2.35; H11 -3.81 -0.96 2.52; N12 -0.03 1.41 2.72; H13 0.95 1.67 2.93; H14 -0.50 1.16 3.59; H15 -0.47 2.26 2.32; Ta(s) -1.61 0.04 -1.31; Ta(s) 0.34 2.62 -0.84; Ta(s) 0.43 -2.60 -0.89; N(s) 0.44 0.58 -0.96; Ta(s) 2.50 -0.01 -0.48; N(s) -1.04 -1.50 0.05; Ta(s) -2.80 -2.47 -0.42"}}, "run_times": ["a search for a fragment's poses with the learned potential PET-MAD (111 atoms): 967 s on 16 vCPUs (AMD EPYC).", "a search for a step's saddles with the learned potential PET-MAD, 2 runs (111 atoms): 3,209 to 3,471 s each on 16 vCPUs (Intel Xeon).", "rev-vdW-DF2 search for a saddle and its ends in our DFT code, with the learned potential PET-MAD choosing the steps, 2 runs (111 atoms): 2,428 to 7,698 s each on 16 vCPUs (AMD EPYC).", "rev-vdW-DF2 relaxation of a slab in our DFT code (96 atoms): 72 s on 16 vCPUs (AMD EPYC).", "rev-vdW-DF2 single point on a slab in our DFT code, with a search for lower electronic states, 3 runs (96 to 111 atoms): 88 to 1,236 s each on 16 vCPUs (AMD EPYC, Intel Xeon).", "r²SCAN+rVV10 single point on a slab in our DFT code, with a search for lower electronic states, 2 runs (96 to 111 atoms): 280 to 386 s each on 16 vCPUs (AMD EPYC, Intel Xeon).", "optB88-vdW single point on a slab in our DFT code, with a search for lower electronic states, 2 runs (96 to 111 atoms): 127 to 168 s each on 16 vCPUs (AMD EPYC, Intel Xeon).", "RPBE single point on a slab in our DFT code, with a search for lower electronic states, 2 runs (96 to 111 atoms): 103 to 125 s each on 16 vCPUs (AMD EPYC, Intel Xeon).", "searches for saddles and their ends with a learned potential, and not DFT (111 atoms): 43 s on one shared H100.", "rev-vdW-DF2 force constants of an adsorbate by finite differences in our DFT code, 3 runs (111 atoms): 759 to 1,537 s each on 16 vCPUs (AMD EPYC, Intel Xeon)."]}